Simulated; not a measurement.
{"formula": "ZnCoI4", "space_group": "I4_1/a", "property": "orbital make-up of the electronic states", "method": {"name": "r²SCAN+U+rVV10 (U = 2.3 eV on Co), with Löwdin's projections of the states", "program": "our DFT code", "known_error": "In our tests on eleven compounds of Cr to Ni, VASP's U, which acts on other orbitals than our DFT code's, gave the d states 1 to 9 points more of the valence edge, in one made the lowest empty state another band's, and moved the d states' centre up by up to 0.4 eV and the anion's p down by up to 0.6 in the five where those were compared, while another choice of orbitals often changes a share by 10 to 60% of itself."}, "notes": ["Our DFT code projects the states on free atoms' orbitals, made orthogonal by Löwdin's method, and our own script averages over energy, so counts and shares are approximate.", "A shell's centre is the mean energy of the middle 80% of its filled states, over all its element's atoms, and its marks are the means around their 10% and 90% points. Its count includes its share of the bonds, so a formally empty shell has one too.", "In our tests against measurement (in arXiv:1505.05245 and arXiv:2007.11150), r²SCAN put the d states of Zn and Cd 1.6 to 3.2 eV too high.", "Energies are from the valence-band top, and states are counted down to −12 eV, or −17 for Zn 3d and I 5p. A shell may have gaps between its marks, so its centre is a mean and needn't be a level. Weight in a distant band can pull a mark far out, and the centre too.", "The U lowers the filled states of the shell that it acts on and raises the empty ones, so these figures depend on its size.", "The shares of the highest filled and the lowest empty state are means over any states that are degenerate with them. Those within 0.3 eV can differ, since a flatter band nearby can outweigh that state.", "The rest of the states lies in shells that aren't named, such as most elements' outer s, or in no orbital, as between the atoms. Most metals' empty p shells aren't projected on, so their neighbours' counts and shares take in part of that weight.", "These states are calculated without spin–orbit coupling, which would split I 5p.", "The remaining notes are on the crystal's structure and ground state.", "In our tests on five chlorides and bromides, the gap in r²SCAN with a U was up to 1.5 eV too narrow.", "r²SCAN+U+rVV10 can choose the wrong magnetic order, or give one to a crystal that really has none."], "caution": "The crystal's structure or ground state is in some doubt; see the notes after the results.", "structure": {"origin_choice": 2, "cell": {"a": 5.865, "c": 24.92}, "sites": [["Zn", "4a", 0, 0.25, 0.125], ["Co", "4b", 0, 0.25, 0.625], ["I", "16f", 0.2495, 0.0004, 0.5608]], "relaxed_in": "r²SCAN+U+rVV10 (U = 2.3 eV on Co)", "starting_structure": "a calculated one from the Alexandria database"}, "values": {"filled_shells": {"Zn 3d": {"electrons_per_atom": 10.0, "centre_eV": -6.44, "lower_mark_eV": -6.5, "upper_mark_eV": -6.3}, "Co 3d": {"electrons_per_atom": 7.3, "centre_eV": -4.0, "lower_mark_eV": -5.4, "upper_mark_eV": -1.7}, "I 5p": {"electrons_per_atom": 5.5, "centre_eV": -1.85, "lower_mark_eV": -3.9, "upper_mark_eV": -0.5}}, "shares_within_0.3_eV_of_the_valence_band_top_percent": {"I 5p": 94, "Co 3d": 5, "the rest": 1}, "shares_within_0.3_eV_of_the_conduction_band_bottom_percent": {"Co 3d": 82, "I 5p": 12, "the rest": 7}, "shares_of_the_highest_filled_state_percent": {"I 5p": 93, "Co 3d": 7}, "shares_of_the_lowest_empty_state_percent": {"Co 3d": 81, "I 5p": 11, "the rest": 8}}, "ground_state": {"method": "r²SCAN+U+rVV10", "program": "our DFT code", "energy_above_hull_meV_per_atom": 5, "magnetic_order": "antiferromagnetic"}, "notes_on_the_results": {"notes": ["The remaining notes are on the crystal's structure and ground state.", "The electrons with a U may settle in several states, and this is the lowest that a search found in this cell."]}, "run_times": {"this_property": ["Our DFT code, r²SCAN+U+rVV10 single point with density of states (24 atoms, 45 k-points, 250-point k-mesh for the density of states, spin-polarised): 5.7 min on 16 vCPUs (Intel Xeon)."]}}